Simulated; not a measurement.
{"formula": "MgNi2Ga", "space_group": "P4/mmm", "property": "relaxed structure and formation energy", "method": {"name": "r²SCAN", "program": "dft", "known_error": "On alloys and other crystals with few anions or none in our tests, it missed measured formation enthalpies by 0.05 eV per atom and volumes by 1.5% on average. Its competing phases and elements may have used any of our builds. Put on one zero, their energies agreed within 0.13 meV per atom in nine of ten, but about one magnetic run in fifty ended in another state."}, "notes": ["A learned potential took the relaxation's first steps, and DFT finished it. No distortion of lower symmetry was looked for, except any that an order of spins or orbitals brings, so the crystal may be unstable against one.", "The hull is built from a list of measured and predicted phases of these elements, in the same method. Most of those were relaxed by a learned potential and then loosely by DFT, which in a few left the potential's cell as it was.", "In our tests the cohesive energies of 22 transition metals missed by 0.4 eV per atom on average, and a compound carries its elements' errors in proportion.", "The states at the Fermi level are averaged over about 0.1 eV.", "The formation energy is relative to hcp Mg, ferromagnetic fcc Ni and α-Ga."], "structure": {"cell": {"a": 2.939, "c": 5.936}, "sites": [["Mg", "1a", 0, 0, 0], ["Ni", "2h", 0.5, 0.5, 0.2776], ["Ga", "1b", 0, 0, 0.5]], "relaxed_in": "r²SCAN", "before_relaxation": {"source": "a calculated one from the Open Quantum Materials Database", "space_group": "P4/mmm", "cell": {"a": 2.964, "c": 6.017}, "sites": [["Mg", "1a", 0, 0, 0], ["Ni", "2h", 0.5, 0.5, 0.2769], ["Ga", "1b", 0, 0, 0.5]]}}, "values": {"formation_energy_eV_per_atom": -0.285, "energy_above_hull_meV_per_atom": 61, "cohesive_energy_eV_per_atom": 3.75, "band_gap_eV": 0.0, "states_at_fermi_level_per_eV_per_atom": 0.53, "unenhanced_sommerfeld_coefficient_mJ_per_K2_per_mol_of_atoms": 1.25, "density_g_per_cm3": 6.84, "volume_Å3_per_atom": 12.82, "magnetic_order": "none", "dimensions_of_bonding": 3, "is_polar": false, "nearest_neighbours_Å": {"Ni–Ga": 2.46, "Mg–Ni": 2.65}, "neighbours": {"Mg": "8 Ni at 2.65 Å, 4 Mg at 2.94 Å and 2 Ga at 2.97 Å", "Ni": "4 Ga at 2.46 Å, 5 Ni (1 at 2.64 and 4 at 2.94 Å) and 4 Mg at 2.65 Å", "Ga": "8 Ni at 2.46 Å, 4 Ga at 2.94 Å and 2 Mg at 2.97 Å"}, "lowest_mixture_of_other_formulas": [{"formula": "Mg2Ni3Ga", "space_group": "R-3m", "share_of_atoms": 0.477, "formation_energy_eV_per_atom": -0.326, "structure_is_from": "OQMD"}, {"formula": "Mg4Ni5Ga3", "space_group": "Amm2", "share_of_atoms": 0.273, "formation_energy_eV_per_atom": -0.355, "structure_is_from": "our own calculations"}, {"formula": "Ni13Ga9", "space_group": "C2/m", "share_of_atoms": 0.25, "formation_energy_eV_per_atom": -0.376, "structure_is_from": "the Materials Project"}], "energy_above_that_mixture_meV_per_atom": 61}, "notes_on_the_results": {"notes": ["Another structure of this formula, one from the Materials Project in space group Fm-3m, lies 19 meV per atom below the crystal. That structure has a formation energy of −0.304 eV per atom and 12.5 Å³ per atom, and is listed with 4 atoms in its primitive cell. On its own mesh of k-points, that structure's gap is zero in r²SCAN.", "No lower state came from starting with parallel or opposed spins. The first, coarse run had moments, which died in the relaxation."]}, "run_times": {"relaxation_and_ground_state": ["The learned potential PET-OMat, first guess at the structure, which DFT may not use (4 atoms): 8 s on 4 vCPUs (AMD EPYC).", "r²SCAN single point, 10 runs: from 4 s (4 atoms, 576 k-points, light settings) to 17 s (8 atoms, 288 k-points, spin-polarised, light settings) on 4 vCPUs, summing to 1.9 min.", "r²SCAN relaxation, 2 runs (4 atoms, 810 k-points, spin-polarised, 7 steps): 15 s each on 4 vCPUs (AMD EPYC).", "r²SCAN relaxation (4 atoms, 4,046 k-points, 5 steps): 18 s on 16 vCPUs (Intel Xeon).", "r²SCAN single point with band energies (4 atoms, 968 k-points, bands at 364 k-points): 16 s on 4 vCPUs (Intel Xeon).", "Together these used 16 vCPU-minutes."]}}